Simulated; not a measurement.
{"formula": "LaGeF", "space_group": "Cmcm", "property": "band gap", "method": {"name": "HSE06, without phonons or spin–orbit coupling", "program": "dft", "known_error": "In our tests HSE06 closed several narrow gaps, of up to 0.3 eV, and an optical one of 0.75 eV. A zero can also be false where the real crystal has a lower symmetry."}, "notes": ["The calculation keeps the crystal's symmetry, so it could miss a gap that needs orbitals or charges to order, or atoms to pair."], "caution": "The crystal's structure or ground state is in some doubt; see the notes after the results.", "values": {"band_gap_eV": 0.0}, "structure": {"cell": {"a": 4.202, "b": 14.097, "c": 4.021}, "sites": [["La", "4c", 0, 0.1379, 0.25], ["Ge", "4c", 0, 0.4485, 0.25], ["F", "4c", 0, 0.745, 0.25]], "relaxed_in": "r²SCAN", "starting_structure": "a calculated one from the Alexandria database"}, "ground_state": {"method": "r²SCAN", "program": "dft", "energy_above_hull_meV_per_atom": 0, "band_gap_eV": 0.0, "magnetic_order": "none"}, "notes_on_the_results": {"notes": ["The valence and conduction bands overlap, by at least 0.42 eV.", "The remaining notes are on the crystal's structure and ground state.", "The ground state's bands, in r²SCAN, touch or overlap only slightly, and that functional can close a real gap."]}, "run_times": {"this_property": ["HSE06 single point with band energies (6 atoms, 189 k-points, bands at 11 k-points): 23 s on 16 vCPUs (AMD EPYC)."]}}